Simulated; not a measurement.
{"formula": "CaB5O8(OH)·H2O", "space_group": "P2_1/c", "property": "point defect", "of": {"defect": "N on O's site", "site": ["O", "4e", 0.2149, 0.0718, 0.0677]}, "method": {"name": "r²SCAN+rVV10 supercell at one k-point, searched from several starting structures in PBEsol, corrected for its size, and set against HSE06's band edges", "program": "VASP 6.6.1, with our DFT code for the band edges and the permittivity, and pydefect 0.10.1 for the correction", "known_error": "Twenty-four acceptors' levels were 0.26 eV from measured ones on average, and mostly too deep; formation energies were 0.5 eV off for Schottky and Frenkel pairs, nearly all in halides, and a like calculation of neutral oxygen vacancies was 0.8 eV off."}, "notes": ["Charges from +3 to −1 were calculated, in a supercell of 228 atoms whose images lie 11.2 Å apart. There, at one mean-value k-point, away from Γ, VASP relaxed 20 defect structures with PBEsol, and then, with r²SCAN+rVV10, the best at each charge that the defect held. A relaxation stops, often at its first step in the second functional, once it is predicted to gain under 4 meV more in the first or 8 meV in the second, and that gain is counted. One that runs out of steps may have up to 50 meV left. The size correction (after Kumagai and Oba) uses a static permittivity of 6.0 to 8.0 by axis. Of three sites it is on the one that is lowest at a charge of −1, by 0.37 and 1.42 eV in PBEsol. Its other charges were started only there, and on another site its levels may differ. Of the ten sites that O has, only three were calculated.", "Only the nearest neighbours are listed, so longer bonds may be left out.", "The remaining notes are on the crystal's structure and ground state.", "The gap in r²SCAN+rVV10 is typically 20 to 30% too narrow, by our tests."], "caution": "Some of these results are doubtful; see the notes after them.", "values": {"stable_charges": null, "transition_levels": null, "formation_energy_with_fermi_level_at_valence_band_top_eV": null, "formation_energy_with_fermi_level_in_mid_gap_eV": null}, "structure": {"cell": {"a": 6.511, "b": 19.355, "c": 6.513, "beta": 119.4}, "sites": [["Ca", "4e", 0.1813, 0.1933, 0.0414], ["H", "4e", 0.1213, 0.0391, -0.0542], ["H", "4e", 0.1764, 0.5426, 0.093], ["H", "4e", 0.374, 0.0519, 0.1571], ["B", "4e", 0.0872, 0.155, 0.551], ["B", "4e", 0.2222, 0.6841, 0.3487], ["B", "4e", 0.3229, 0.6716, 0.0417], ["B", "4e", 0.3239, 0.0491, 0.6478], ["B", "4e", 0.4866, 0.6599, 0.7685], ["O", "4e", 0.0099, 0.1912, 0.3204], ["O", "4e", 0.0921, 0.6659, 0.8764], ["O", "4e", 0.1082, 0.0813, 0.5249], ["O", "4e", 0.2149, 0.0718, 0.0677], ["O", "4e", 0.2724, 0.6905, 0.5745], ["O", "4e", 0.3, 0.1884, 0.7257], ["O", "4e", 0.3337, 0.5217, 0.1632], ["O", "4e", 0.3902, 0.6721, 0.282], ["O", "4e", 0.4733, 0.5855, 0.7393], ["O", "4e", 0.5023, 0.6781, 0.9968]], "relaxed_in": "r²SCAN+rVV10", "starting_structure": "a measured one from the Crystallography Open Database"}, "ground_state": {"method": "r²SCAN+rVV10", "program": "our DFT code", "energy_above_hull_meV_per_atom": 8, "magnetic_order": "none"}, "notes_on_the_results": {"notes": ["The band edges are HSE06's, by our DFT code, 7.3 eV apart. Aligned by the mean electrostatic potential, HSE06's valence-band top lies 0.82 eV below r²SCAN+rVV10's, and its conduction-band bottom 0.46 eV above r²SCAN+rVV10's, whose gap is 6.04 eV with the supercell's settings. Unless it is said below, a deep level stays put while those edges move, so its depth changes by that edge's shift.", "The defect's levels aren't settled, since at a charge of +3 a run didn't finish or didn't settle.", "The study goes on without counting those runs of the defect, so none of the numbers below is settled. As the Fermi level rises through the gap, the defect's charge goes from +2 to +1, then 0, then −1. (+2/+1) lies 0.84 eV above the valence-band top and 6.49 eV below the conduction-band bottom. (+1/0) isn't settled: it comes out 1.29 eV above the valence-band top and 6.04 eV below the conduction-band bottom, but would move towards the trapped hole's level by as much as that one is too deep. The crossing (+1/−1) doesn't depend on that, and lies 2.55 eV above the valence-band top. (0/−1) lies 3.81 eV above the valence-band top and 3.52 eV below the conduction-band bottom: its hole traps itself on a single O (one with 1 Ca and 1 H neighbours). That comes from the closed shell's own orbital, counted from the band edge, which avoids the self-interaction that spreads such a carrier. This level moves with that edge, so HSE06's shift is no part of its depth. A missing state could only deepen the acceptor level.", "At a charge of −1, it has 3 H at 1.03 Å, where O had 2 H at 0.97 Å, and lies 0.6 Å off the site, and one H atom has moved 1.6 Å towards the defect's site. At a charge of +1, it has 2 H at 1.02 Å, where O had 2 H at 0.97 Å, and lies 1.4 Å off the site, and 2 H atoms have moved 1.4 to 1.5 Å off their sites. At a charge of +2, with one unpaired electron and 90% of the atoms' spin on one N and one O, it has 2 H at 1.04 to 1.11 Å, where O had 2 H at 0.97 Å, and lies 1.8 Å off the site, and 2 H atoms have moved 1.7 to 1.8 Å off their sites. At a charge of 0 the defect has the trapped hole. 94% of its orbital is on one O. The O's bond to H, of 0.97 Å, lengthens by 0.02 Å, and its bond to Ca, of 2.13 Å, lengthens by 0.27 Å. The O moves 0.31 Å relative to those neighbours.", "Formation energy, not settled: 2.47 eV with the Fermi level in mid-gap (0.34 eV at the valence-band top and −1.04 eV at the conduction-band bottom), under the conditions of growth that favour the defect most, with chemical potentials, counted from the elements at 0 K, of −1.03 eV for N and −1.85 eV for O, in equilibrium with H₂ gas at 1000 K and 1 bar, N₂ gas at 1000 K and 1 bar, solid CaB₄O₇ from the Materials Project, solid CaB₃O₄(OH)₃ from the Materials Project and solid Ca₂B₁₀O₁₆[B(OH)₃](OH)₂·H₂O. Where the energy is below zero, the defect would form until it had moved the Fermi level. These energies put the crystal 8 meV per atom above its competing phases of other formulas, which is within the functional's error, so it is taken as level with them, which narrows the chemical potentials' range or fixes them.", "At a charge of 0 the defect can capture an electron from the conduction-band bottom, which frees 3.52 eV. Its luminescence isn't settled, since its levels aren't, so these numbers are only for information. The atoms then move, by 4.1 amu^½ Å in mass-weighted distance, and give 1.21 eV to phonons, so the emission peaks at 2.31 eV. Of that relaxation, 0.31 eV is the correction for the cell's size, mostly for the ions' polarisation beyond it. The motion and its forces are only those within the cell. By the forces that set off that motion, the phonons' mean energy is 97 meV, and so the Huang–Rhys factor is 12. That makes the band 0.81 eV wide at half its height in the cold, and 0.83 eV at 300 K. The two states' parabolas cross 1.1 eV up, which is the classical barrier to capture without light. Any error in HSE06's gap passes into these energies.", "At a charge of +3 at least one starting structure didn't settle, or rearranged the whole cell, and is left out.", "These further numbers aren't settled. A state at a charge of +3 isn't counted, since this method can't put a further, loosely held hole on the same footing as the trapped first one. If it is counted, then by r²SCAN+rVV10's own states, at +3, +2, +1, 0 and −1, without the trapped one, (+3/+2) lies 0.04 eV above the valence-band top."]}, "run_times": {"this_property": ["Our DFT code, r²SCAN single point, 2 runs (76 atoms): 13 s (12 k-points) and 36 s (72 k-points) on 16 vCPUs (AMD EPYC).", "Our DFT code, r²SCAN single point with band energies, 4 runs (76 atoms): from 15 s (12 k-points, bands at 10 k-points) to 41 s (12 k-points, bands at 54 k-points) on 16 vCPUs (AMD EPYC), summing to 97 s.", "Our DFT code, HSE06 single point with band energies (76 atoms, 9 k-points, bands at 1 k-point): 2.4 min on 32 vCPUs (AMD EPYC).", "Our DFT code, r²SCAN DFPT Γ-point phonons, permittivity and Born charges with their ground state (76 atoms, 12 k-points, further k-points of its own for the field's response): 4.3 min on 16 vCPUs (AMD EPYC).", "pydefect, finite-size charge corrections, 28 runs: 2 to 4 s each on 4 vCPUs, summing to 87 s.", "Its runs, timed or not, include those on the perfect crystal, and any on an element, but not those behind its hull of competing phases."]}}